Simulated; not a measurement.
{"formula": "SrPtAuSb2", "space_group": "P2_1/m", "property": "Mössbauer parameters", "of": {"nucleus": "197Au"}, "method": {"name": "r²SCAN", "program": "dft", "known_error": "Those of linear gold(I) were 11 to 38% too small, and those of square-planar gold(III) up to 1.9 mm/s off, most of all where the measured one is near zero."}, "notes": ["Spin–orbit coupling is left out, which can move the gradients at and beside Pt, Au and Sb. In our tests it moved some heavy elements' by next to nothing, and Bi's in Bi₂Se₃ by over half."], "structure": {"cell": {"a": 4.811, "b": 4.723, "c": 10.755, "beta": 91.63}, "sites": [["Sr", "2e", 0.2335, 0.25, 0.249], ["Pt", "2e", 0.2551, 0.25, 0.6174], ["Au", "2e", 0.8027, 0.25, 0.0005], ["Sb", "2e", 0.2945, 0.25, 0.8618], ["Sb", "2e", 0.7487, 0.25, 0.5023]], "relaxed_in": "r²SCAN", "starting_structure": "a calculated one from the Open Quantum Materials Database"}, "values": {"sites": {"Au": {"isomer_shift_mm_per_s": null, "quadrupole_splitting_mm_per_s": -0.41, "Vzz_1e21_V_per_m2": -3.8, "asymmetry": 0.27, "Vzz_axis": "along c"}}}, "ground_state": {"method": "r²SCAN", "program": "dft", "energy_above_hull_meV_per_atom": 45, "magnetic_order": "none"}, "notes_on_the_results": {"notes": ["The parameters are for atoms at rest. Velocities are for the γ ray of 77.3 keV. The splitting has the sign of eQVzz, for the ground level's tabulated quadrupole moment Q of +547 mb (Stone, IAEA, INDC(NDS)-0833, 2021).", "At Au the isomer shift comes out as +1.49 mm/s.", "By Löwdin's projections in the DFT code, Au's d orbitals hold 9.70 electrons, and dxy + dx²−y² − (dxz + dyz)/2 − dz² is +0.01, with z along the axis of Vzz. These counts move charge from anions to cations, so they compare only between sites with like neighbours, and to about 0.03 electron. A positive imbalance makes Vzz more positive, but uneven p orbitals, which aren't counted, often outweigh it.", "The isomer shift is against a source in Pt, from the density at the nucleus by a straight line that is fitted to the measured shifts of 12 sites. It misses those by nearly a fifth of their range, so the shift isn't given as a value."]}, "run_times": {"this_property": ["r²SCAN single point with electric field gradients (10 atoms, 1,620 k-points): 2.9 min on 16 vCPUs (Intel Xeon).", "r²SCAN single point with electric field gradients on a coarser k-mesh as a check (10 atoms, 756 k-points): 1.9 min on 4 vCPUs (Intel Xeon).", "r²SCAN single point (10 atoms, 384 k-points): 21 s on 16 vCPUs (AMD EPYC).", "Together these used 59 vCPU-minutes."]}}